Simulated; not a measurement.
{"formula": "RbMnO4", "space_group": "Pnma", "property": "refractive index and optical absorption", "method": {"name": "r²SCAN by independent particles, moved to HSE06's gap, without excitons, local fields, phonons or spin–orbit coupling", "program": "dft", "known_error": "In our tests on 54 crystals with direct gaps over 1.2 eV, it missed the refractive index measured below the gap by 3% on average, while Abbe numbers were about a quarter too high, and absorption near the edge was often only half the measured."}, "notes": ["The onsets share the error of HSE06's gap. In our tests on eight compounds of Cr, Fe, Co or Ni without moments, HSE06's gap was always wider than the measured one, by 0.5 to 2.3 eV, about as much as it lay above plain r²SCAN's.", "Coordinates of k are in the reciprocal axes of the conventional cell.", "The remaining notes are on the crystal's structure and ground state.", "The gap in r²SCAN is typically 20 to 30% too narrow, by our tests."], "values": {"refractive_index_at_long_wavelengths": 2.01, "electronic_permittivity": 4.04, "refractive_index_at_589_nm": 2.14, "refractive_index_at_589_nm_by_polarisation": {"along a": 2.14, "along b": 2.14, "along c": 2.15}, "birefringence_at_long_wavelengths": 0.009, "birefringence_at_589_nm": 0.008, "abbe_number": 9.0, "onset_of_direct_absorption_at_1_per_μm_eV": 3.41, "onset_above_band_gap_eV": 0.06, "onset_of_direct_absorption_at_10_per_μm_eV": 3.45, "direct_absorption_at_589_nm_per_μm": 0, "efficiency_of_an_ideal_solar_cell_0.5_μm_thick_by_direct_absorption_percent": 1.7}, "structure": {"cell": {"a": 9.574, "b": 5.62, "c": 7.626}, "sites": [["Rb", "4c", 0.1904, 0.25, 0.1513], ["Mn", "4c", 0.0467, 0.25, 0.7058], ["O", "4c", 0.1427, 0.25, 0.5354], ["O", "4c", 0.3855, 0.25, 0.8469], ["O", "8d", 0.0795, 0.0185, 0.8203]], "relaxed_in": "r²SCAN", "starting_structure": "a measured one from the Crystallography Open Database"}, "ground_state": {"method": "r²SCAN", "program": "dft", "energy_above_hull_meV_per_atom": 12, "magnetic_order": "none"}, "notes_on_the_results": {"notes": ["Every transition is moved up by 1.07 eV, which makes the least direct gap 3.38 eV, as in HSE06. The band gap in HSE06 is 3.35 eV, and without phonons nothing is absorbed between the two.", "The transition across r²SCAN's least direct gap, at a point near k = (0, 0, 0.17), is forbidden or nearly so: its Kane energy 2|p|²/m is under 0.01 eV. The first transition at that point whose mean Kane energy is 1 eV or more lies 2.42 eV higher. But absorption is strong just above that gap, so the transition across the least direct gap doesn't describe the edge.", "The polarisations' onsets lie close together: their spread, from where one reaches 1 per μm to where all do, is 0.03 eV.", "Up to 10 eV, the mean ε₂, smoothed, has 5 peaks, of which the lowest in energy and the most prominent are 8.7 at 3.8 eV, 4.9 at 5.8 eV, 8.5 at 7.9 eV and 3.8 at 9.6 eV."]}, "run_times": {"this_property": ["HSE06 single point with band energies (24 atoms, 24 k-points, bands at 6 k-points): 39 s on 16 vCPUs (AMD EPYC).", "r²SCAN single point with independent-particle optics, 2 runs (24 atoms, 54 k-points): 37 s (1 k-point for the optics, 57 empty bands) and 12 min (103 empty bands) on 4 vCPUs (AMD EPYC).", "Together these used 62 vCPU-minutes."]}}